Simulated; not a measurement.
{"formula": "BaSiF6", "space_group": "R-3m", "property": "band gap", "method": {"name": "HSE06, without phonons or spin–orbit coupling, but for the values that name the coupling", "program": "dft", "known_error": "In our tests on 19 halides to which it gave over 6 eV, HSE06 was 2 eV narrower than the measured gap on average."}, "values": {"band_gap_eV": 10.17, "gap_type": "direct", "valence_top_at": "Γ", "conduction_bottom_at": "Γ", "least_direct_gap_eV": 10.17, "band_gap_with_spin_orbit_eV": 10.17}, "structure": {"cell": {"a": 7.199, "c": 6.98}, "sites": [["Ba", "3a", 0, 0, 0], ["Si", "3b", 0, 0, 0.5], ["F", "18h", 0.1099, 0.8901, 0.643]], "relaxed_in": "r²SCAN", "starting_structure": "a measured one from the Crystallography Open Database"}, "ground_state": {"method": "r²SCAN", "program": "dft", "energy_above_hull_meV_per_atom": 0, "band_gap_eV": 8.79, "magnetic_order": "none"}, "notes_on_the_results": {"notes": ["Spin–orbit coupling doesn't change the gap in r²SCAN on this structure, and so is taken not to change HSE06's."]}, "run_times": {"this_property": ["HSE06 single point (8 atoms, 54 k-points): 5 s on 16 vCPUs (AMD EPYC).", "r²SCAN+SOC single point with band energies (8 atoms, 100 k-points, with a search for the band edges): 28 s on 16 vCPUs (Intel Xeon).", "Together these used 8.8 vCPU-minutes.", "Of these, the runs added for a study of the band edges with spin–orbit coupling used 7.5 vCPU-minutes."]}}